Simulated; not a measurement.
{"formula": "CrTe3", "space_group": "P-1", "property": "relaxed structure and formation energy", "method": {"name": "r²SCAN+rVV10", "program": "dft", "known_error": "On crystals of molecules or chains in our tests, it missed measured formation enthalpies by 0.07 eV per atom and volumes by 3% on average. Its competing phases and elements may have used any of our builds. Put on one zero, their energies agreed within 0.13 meV per atom in nine of ten, but about one magnetic run in fifty ended in another state."}, "notes": ["The values with spin–orbit coupling rest on a further run, with no atom moved and the spins started along c. All the others leave it out.", "The hull is built from a list of measured and predicted phases of these elements, in the same method. Most of those were relaxed by a learned potential and then loosely by DFT, which in a few left the potential's cell as it was.", "In our tests the cohesive energies of 22 transition metals missed by 0.4 eV per atom on average, and a compound carries its elements' errors in proportion.", "A label such as Cr1 counts that element's sites, in the structure's order.", "The formation energy is relative to antiferromagnetic bcc Cr and trigonal Te.", "r²SCAN+rVV10 can give a metal moments that are too large, or that the real one lacks, and can choose the wrong order."], "caution": "Some of these results are doubtful; see the notes after them.", "values": {"formation_energy_eV_per_atom": -0.16, "energy_above_hull_meV_per_atom": 127, "cohesive_energy_eV_per_atom": 2.98, "band_gap_eV": 0.0, "states_at_fermi_level_per_eV_per_atom": 0.21, "unenhanced_sommerfeld_coefficient_mJ_per_K2_per_mol_of_atoms": 0.51, "density_g_per_cm3": 6.19, "volume_Å3_per_atom": 29.17, "magnetic_order": "antiferromagnetic", "kind_of_order_is_decided_in_this_method": true, "net_moment_μB_per_formula_unit": 0.0, "formation_energy_with_spin_orbit_eV_per_atom": -0.158, "band_gap_with_spin_orbit_eV": 0.0, "states_at_fermi_level_with_spin_orbit_per_eV_per_atom": 0.23, "dimensions_of_bonding": 1, "is_polar": false, "nearest_neighbours_Å": {"Cr–Te": 2.72, "Te–Te": 2.74}, "neighbours": {"Cr1 and Cr2": "7 Te at 2.72 to 2.93 Å", "Te1, Te2, Te5 and Te6": "1 Te at 2.74 Å and 2 Cr at 2.76 to 2.93 Å", "Te3 and Te4": "3 Cr at 2.72 to 2.74 Å"}, "shortest_distances_of_other_pairs_Å": {"Cr–Cr": 3.65}, "lowest_mixture_of_other_formulas": [{"formula": "Cr5Te8", "space_group": "C2/m", "share_of_atoms": 0.65, "formation_energy_eV_per_atom": -0.442, "structure_is_from": "the Materials Project"}, {"formula": "Te", "share_of_atoms": 0.35}], "energy_above_that_mixture_meV_per_atom": 127}, "measured": ["Measured on CrTe3 (P21/c): band gap 0.9 eV (monolayer, film, approximate, MBE-grown)."], "structure": {"cell": {"a": 7.393, "b": 7.948, "c": 9.188, "alpha": 74.55, "beta": 70.49, "gamma": 68.41}, "sites": [["Cr", "2i", 0.1004, 0.208, 0.3437], ["Cr", "2i", 0.3952, 0.792, 0.6525], ["Te", "2i", 0.0417, 0.8148, 0.8935], ["Te", "2i", 0.2103, 0.5029, 0.7615], ["Te", "2i", 0.2282, 0.8336, 0.415], ["Te", "2i", 0.2712, 0.166, 0.5783], ["Te", "2i", 0.2987, 0.494, 0.2318], ["Te", "2i", 0.4619, 0.1707, 0.1168]], "relaxed_in": "r²SCAN+rVV10", "before_relaxation": {"source": "a calculated one from the Open Quantum Materials Database", "space_group": "P2_1/m", "cell": {"a": 6.149, "b": 3.684, "c": 10.053, "beta": 104.65}, "sites": [["Cr", "2e", 0.2321, 0.25, 0.1726], ["Te", "2e", 0.4544, 0.25, 0.6928], ["Te", "2e", 0.7888, 0.25, 0.0327], ["Te", "2e", 0.9095, 0.25, 0.6643]]}}, "notes_on_the_results": {"notes": ["DFT reaches this structure both by itself and after a learned potential has taken the relaxation's first steps. No distortion of lower symmetry was looked for, except any that an order of spins or orbitals brings, so the crystal may be unstable against one.", "The states at the Fermi level are averaged over about 0.1 eV. Its bands overlap so little that this average may be what gives it most of them, so they and the Sommerfeld coefficient are only rough.", "The crystal's relaxation began in space group P2_1/m with 8 atoms in the primitive cell, and didn't keep that symmetry.", "Through its 7 Te, each Cr shares faces with 2 Cr, and edges with 2 Cr.", "The strongest bonds, judged by their lengths, form chains, and the shortest contact between those is Te–Te at 3.34 Å.", "Another structure of this formula, one from the Materials Project in space group P2_1/c, lies 124 meV per atom below the crystal. That structure has a formation energy of −0.285 eV per atom and 29.2 Å³ per atom, and is listed with 32 atoms in its primitive cell. On its own mesh of k-points, that structure's gap is 0.5 eV in r²SCAN+rVV10 (a full calculation may find another magnetic order, and a gap that differs by about 1 eV). The Materials Project or the COD lists a sample in that space group.", "A non-collinear magnetic order, of which none was calculated, is likely to be lower.", "It has no gap, as the valence and conduction bands overlap, by at least 0.08 eV.", "With spin–orbit coupling it has no gap, as the valence and conduction bands overlap by at least 0.09 eV. Without it there is none, as they overlap by at least 0.08 eV. The two overlaps come from different k-points, so a change in them needn't all be the coupling's."]}, "run_times": {"relaxation_and_ground_state": ["The learned potential PET-OMat, first guess at the structure, which DFT may not use (8 atoms): 9 s on 4 vCPUs (Intel Xeon).", "r²SCAN+rVV10 single point, 3 runs (8 atoms): from 20 s (48 k-points, spin-polarised) to 20 s (210 k-points, light settings) on 4 vCPUs (Intel Xeon), summing to 60 s.", "r²SCAN+rVV10 single point, 38 runs (spin-polarised, light settings): from 9 s (8 atoms, 210 k-points) to 96 s (32 atoms, 64 k-points) on 16 vCPUs, summing to 16 min.", "r²SCAN+rVV10 relaxation, 15 runs (spin-polarised): from 23 s (8 atoms, 60 k-points, 9 steps) to 4.8 min (32 atoms, 60 k-points, 18 steps) on 16 vCPUs (Intel Xeon), summing to 22 min.", "r²SCAN+rVV10 single point with band energies, 3 runs (32 atoms, 120 k-points, spin-polarised): from 3.9 min (bands at 30 k-points) to 9.4 min (bands at 214 k-points) on 16 vCPUs (Intel Xeon), summing to 19 min.", "r²SCAN+rVV10 single point with density of states (32 atoms, 24 k-points, 192-point k-mesh for the density of states, spin-polarised): 85 s on 16 vCPUs (AMD EPYC).", "r²SCAN+rVV10+SOC single point with density of states (32 atoms, 24 k-points, 192-point k-mesh for the density of states): 9.8 min on 16 vCPUs (Intel Xeon).", "r²SCAN+rVV10+SOC single point with band energies (32 atoms, 24 k-points, bands at 14 k-points): 5.0 min on 16 vCPUs (Intel Xeon).", "Together these used 20 vCPU-hours."]}}